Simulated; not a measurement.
{"formula": "Gd2Zr2O7", "space_group": "C2/m", "property": "dielectric response", "method": {"name": "r²SCAN finite displacements for the vibrations and the Born charges, by forces and Berry phases, and HSE06 perturbation theory for the electronic permittivity, at 0 K, in its magnetic order", "program": "dft", "known_error": "In our tests of this method on magnetic insulators in which HSE06 gave a value, most of them with a U, the electronic permittivity was typically 5% from the measured one (12 crystals, whose mean errors reached 10%), and the static one typically 7% (15, many measured at room temperature, whose mean errors reached 21%)."}, "notes": ["Perturbation theory here doesn't take r²SCAN with spin, so the electronic permittivity is HSE06's, on the same structure.", "The indices and the reflectance, at normal incidence, hold well below the gap and above the vibrations, and the polarisability is by Clausius and Mossotti's relation. A single permittivity is a mean over directions, and the single index and the reflectance follow from the mean electronic permittivity. The principal indices are listed lowest first, and the birefringence is their spread.", "Tensors have x along a and y in the plane of a and b, and a Born tensor is that of the atom at its site's listed position, with a row for each direction of the field. An element's sites are numbered in the structure's order.", "The listed frequencies are harmonic, at Γ and transverse, with each degenerate set given once. Stability away from Γ wasn't calculated.", "The remaining notes are on the crystal's structure and ground state.", "The gap in r²SCAN is typically 20 to 30% too narrow, by our tests.", "r²SCAN can choose the wrong magnetic order, or give one to a crystal that really has none."], "caution": "The crystal's structure or ground state is in some doubt; see the notes after the results.", "values": {"static_permittivity": 10.8, "electronic_permittivity": 3.42, "ionic_permittivity": 7.37, "refractive_index": 1.85, "principal_refractive_indices": [1.826, 1.835, 1.885], "birefringence": 0.059, "reflectance_below_the_gap": 0.089, "electronic_polarisability_Å3_per_formula_unit": 19.7, "static_permittivity_tensor": [[12.5, 0, -1.1], [0, 9.54, 0], [-1.1, 0, 10.3]], "electronic_permittivity_tensor": [[3.55, 0, -0.02], [0, 3.37, 0], [-0.02, 0, 3.34]], "born_charges_e": [{"site": "Gd", "mean": 3.9, "tensor": [[4.13, 0, 0.06], [0, 3.88, 0], [0.08, 0, 3.68]]}, {"site": "Zr", "mean": 4.62, "tensor": [[5.3, 0, -0.28], [0, 4.2, 0], [-0.31, 0, 4.36]]}, {"site": "O1", "mean": -2.56, "tensor": [[-5.16, 0, 1.18], [0, -1.06, 0], [1.47, 0, -1.48]]}, {"site": "O2", "mean": -2.48, "tensor": [[-2.33, 0, -0.64], [0, -1.96, 0], [-0.54, 0, -3.14]]}, {"site": "O3", "mean": -2.38, "tensor": [[-2.26, 0.32, 0.14], [0.43, -2.79, 1.38], [0.02, 1.34, -2.08]]}], "infrared_active_frequencies_cm-1": [117, 131, 142, 179, 216, 226, 240, 306, 320, 363, 487, 502, 594, 600, 816], "permittivity_that_each_adds": [0.49, 0.59, 0.14, 0.04, 0.22, 0.16, 0.86, 1.49, 0.41, 0.76, 0.41, 0.9, 0.32, 0.45, 0.13], "other_optical_frequencies_cm-1": [73, 111, 136, 156, 213, 273, 281, 302, 321, 338, 382, 442, 570, 624, 743], "highest_polar_longitudinal_frequency_cm-1": 893}, "measured": ["Measured on Gd2Zr2O7 (pyrochlore, Fd-3m): static permittivity 33."], "structure": {"cell": {"a": 7.002, "b": 9.578, "c": 5.59, "beta": 99.97}, "sites": [["Gd", "4g", 0, 0.3083, 0], ["Zr", "4i", 0.256, 0, 0.4012], ["O", "2c", 0, 0, 0.5], ["O", "4i", 0.4423, 0, 0.7279], ["O", "8j", 0.2327, 0.1719, 0.2023]], "relaxed_in": "r²SCAN", "starting_structure": "a calculated one from the Alexandria database"}, "ground_state": {"method": "r²SCAN", "program": "dft", "energy_above_hull_meV_per_atom": 117, "magnetic_order": "antiferromagnetic"}, "notes_on_the_results": {"notes": ["Of the 7.37 that the ions add to the mean permittivity, 1.49 comes from the vibration at 306 cm⁻¹ (kinetic energy 81% O), 0.90 from that at 502 cm⁻¹ (79% O and 21% Zr) and 0.86 from that at 240 cm⁻¹ (46% O, 34% Gd and 20% Zr). The lowest vibration that adds 0.1 or more is at 117 cm⁻¹ (54% O, 23% Gd and 23% Zr), and adds 0.49. The polar vibrations' mean frequency, weighted by what each adds and taken over inverse squares, is 234 cm⁻¹.", "The lowest optical vibration's kinetic energy is 55% O and 40% Zr, and the highest one's 98% O.", "The structure's symmetry forbids piezoelectricity.", "For comparison, the crystal was relaxed again and calculated wholly in PBEsol. Its volume there is 1.7% smaller. Its gap on the k-mesh is then 3.74 eV. That gives a mean electronic permittivity of 3.98 and a static one of 11.6, with the lowest vibration at 70 cm⁻¹. That relaxation, and any run in PBEsol with phonons or Berry phases, count in this record's times, but not in its values.", "The remaining notes are on the crystal's structure and ground state.", "Another structure of this formula, one from the Materials Project in space group Fd-3m, lies 99 meV per atom below the crystal."]}, "run_times": {"this_property": ["r²SCAN finite-difference Γ-point phonons with their ground state (11 atoms, 48 k-points, spin-polarised): 7.8 min on 16 vCPUs (Intel Xeon).", "r²SCAN single point with Berry-phase polarisation, 20 runs (11 atoms, 4×4×4 k-mesh, spin-polarised): 31 to 67 s each on 4 vCPUs (Intel Xeon), summing to 15 min.", "HSE06 single point (11 atoms, 18 k-points, spin-polarised): 18 s on 16 vCPUs (AMD EPYC).", "HSE06 DFPT permittivity and Born charges with their ground state (11 atoms, 18 k-points, further k-points of its own for the field's response, spin-polarised): 6.3 min on 16 vCPUs (Intel Xeon).", "PBEsol single point, 2 runs (11 atoms, spin-polarised): 11 s (48 k-points) and 51 s (240 k-points) on 4 vCPUs (AMD EPYC).", "PBEsol relaxation (11 atoms, 48 k-points, spin-polarised, 9 steps): 32 s on 4 vCPUs (AMD EPYC).", "PBEsol single point with band energies, 2 runs (11 atoms, 240 k-points, spin-polarised): 17 s (bands at 10 k-points) and 24 s (bands at 104 k-points) on 16 vCPUs (AMD EPYC).", "PBEsol DFPT Γ-point phonons, permittivity and Born charges with their ground state (11 atoms, 48 k-points, further k-points of its own for the field's response, spin-polarised): 59 s on 16 vCPUs (Intel Xeon).", "Together these used 5.4 vCPU-hours."]}}